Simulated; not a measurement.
{"step": "H2O* → OH* + H*", "covered_by": "cod*, 2 in the cell, or 1.3 a nm²", "abbreviations": {"cod": "1,5-cyclooctadiene, C8H12"}, "face": "Ru(0001)", "about": "Part of a network of reactions for the thermal atomic layer deposition of Ru on itself. The slab was cut from the crystal at rev-vdW-DF2's lattice (a = 2.711, c = 4.276 Å), and is 6.4 Å thick, with its lowest 50% of atoms held. In rev-vdW-DF2's tests of this slab with Cl, CO and an adatom, a finer k-mesh than the energies' moved an energy of adsorption by up to 0.01 eV (0.5%), a wider cell (where the site was the same) by 0.01 eV (0.6%), and more held layers by 0.07 eV (3.3%), where the percentages are of those energies' mean size.", "method": "Plane-wave PAW DFT in our DFT code. rev-vdW-DF2 made the structures and vibrations, from starts that learned potentials proposed, and r²SCAN+rVV10, optB88-vdW and RPBE are single points on those structures. optB88-vdW is close kin to rev-vdW-DF2, so their agreement shows little. RPBE has no dispersion, so it binds large fragments too weakly, to the slab and to each other. A star marks what is adsorbed. Energies are electronic, with no zero-point energy unless they say so. PET-MAD ran with D3 dispersion. The slab is Ru100, with its lowest 50 atoms held, in a cell of 1.59 nm² by 25 Å, with a dipole correction. Its k-mesh is 2×2 shifted for structures and 3×3 shifted for energies, which are extrapolated from a Gaussian smearing of 0.2 eV. Each energy had a search for lower electronic states. rev-vdW-DF2's also tested for a magnet, and the other methods have spin only where it found one. In a bond or a structure the slab's atoms are marked (s) and the layer's (l), and z is from the slab's highest atom under the layer alone. Atoms count as bonded within 1.22 times the sum of their covalent radii plus 0.1 Å, and hollows of different stacking aren't told apart. Wavenumbers are with the slab held still, so by the reduced mass the stretch of a bond to one of its atoms is too low, by up to about half where that atom is much the lighter. The layer is held still too, so the stretch of a heavy atom's bond to one of its light atoms can be several times too low. The layer's copies are spectators, and whatever the equation names is added to them. Every structure has that same count, which stay whole on the slab but are arranged anew, and its energy is taken against the layer alone, as its own search arranged it, which needn't be the lowest way. What is added can squeeze the spectators into the rest of a small cell, which can cost more than on a wide face at this coverage. Only a metal atom that is added, bare or in a complex, may bond to spectators, and not if one of its ligands is their like. Any other bond to one counts as another species, and so as another step. Whether such a layer would form, or last at a process's temperature, isn't tested here. Each reactant and product is at its lowest found, in a cell of its own with the whole layer.", "the_layer_alone_in_rev-vdW-DF2": {"copies_by_their_bonds": {"C to 2 Ru (×4); H to 1 Ru (×4)": 1, "C to 1 Ru (×4); H to 1 Ru (×2)": 1}}, "search": "The learned potential PET-MAD began 18 scans and 40 guesses with the bonds half made, tried tops in 64 further arrangements of the spectators, and refined the lowest. DFT tried 3 of its lowest paths, and a lower one may exist. Moves between sites, of the spectators too, are taken to be faster than the step.", "known_errors": ["Against 15 barriers of small molecules on Ru, Rh, Ir and NiAl, derived from measurements (three are those of functionals that match molecular beams, one of them RPBE), the mean absolute error was 0.41 eV (46% of the mean size) in rev-vdW-DF2, 0.50 (55%) in r²SCAN+rVV10, 0.35 (39%) in optB88-vdW and 0.16 (18%) in RPBE. On average rev-vdW-DF2 put the 7 from the gas 0.56 eV (77%) too low, the 5 splittings on the surface 0.29 eV (31%) too low and the 3 recombinations 0.28 eV (22%) too high. In rev-vdW-DF2, 29 differences between them of over 0.2 eV (0.87 on average) were 58% off, and 86% had the right sign. So rev-vdW-DF2 missed our pass mark (0.2 eV and 25%, with differences under 50% off and 85% right in sign). RPBE met it. Trends between faces are barely tested. No measured case had a halogen, a precursor or a large ligand, or was on Mo or a silicide.", "That check is of clean faces. Among spectators only two values were checked, water's binding among O on Ru and CO's barrier to burning among O on Rh (with 0.44 of a layer, against the measured 0.5), and the mean absolute error was 0.18 eV (20% of the mean size) in rev-vdW-DF2, 0.33 (37%) in r²SCAN+rVV10, 0.18 (21%) in optB88-vdW and 0.27 (30%) in RPBE. These are too few for a pass.", "A lower arrangement may exist. A fragment that is no step's reactant has seldom had such a start.", "Of 161 random states and tops on covered faces, a search twice as long from another seed found one lower by over 0.1 eV for 29 (18%), by 1.12 eV at most, and only a higher one for 25. It found one for 1 of the 2 that had none.", "In 14 random cases with no spin in the narrower cells, VASP's r²SCAN+rVV10 gave the saddles' heights over their two ends within 0.008 eV of this program's on average (1.0% of their mean size), and 0.04 eV at worst."], "outcome": "The top is a saddle that was converged on DFT's forces, with a negative curvature along its mode. DFT relaxations from its two sides gave the structures before and after it. Those could stop at 0.05 eV/Å, so either may be a shelf and no true minimum.", "top_above_the_reactants_eV": {"covered": {"rev-vdW-DF2": 0.64, "r²SCAN+rVV10": 0.71, "optB88-vdW": 0.74, "RPBE": 0.73, "range": "0.10 eV, 14% of their mean size (0.10 eV without RPBE)"}, "clean": {"rev-vdW-DF2": 0.81, "r²SCAN+rVV10": 0.87, "optB88-vdW": 0.84, "RPBE": 0.89}}, "top_above_the_free_molecule_eV": {"covered": {"rev-vdW-DF2": 0.13, "r²SCAN+rVV10": 0.08, "optB88-vdW": 0.23, "RPBE": 0.66, "range": "0.58 eV, 211% of their mean size (0.15 eV without RPBE)", "signs": "agree"}, "clean": {"rev-vdW-DF2": 0.2, "r²SCAN+rVV10": 0.12, "optB88-vdW": 0.23, "RPBE": 0.72}}, "top_above_the_products_eV": {"covered": {"rev-vdW-DF2": 1.14, "r²SCAN+rVV10": 1.29, "optB88-vdW": 1.22, "RPBE": 1.01, "range": "0.28 eV, 24% of their mean size (0.15 eV without RPBE)"}, "clean": {"rev-vdW-DF2": 1.34, "r²SCAN+rVV10": 1.49, "optB88-vdW": 1.33, "RPBE": 1.17}}, "reaction_energy_eV": {"covered": {"rev-vdW-DF2": -0.49, "r²SCAN+rVV10": -0.57, "optB88-vdW": -0.48, "RPBE": -0.28, "range": "0.29 eV, 64% of their mean size (0.09 eV without RPBE)", "signs": "agree"}, "clean": {"rev-vdW-DF2": -0.53, "r²SCAN+rVV10": -0.62, "optB88-vdW": -0.49, "RPBE": -0.28}}, "rise_of_the_top_from_the_clean_face_eV": {"rev-vdW-DF2": -0.06, "r²SCAN+rVV10": -0.04, "optB88-vdW": 0.0, "RPBE": -0.06, "range": "0.06 eV, of values near zero (0.06 eV without RPBE)", "signs": "too near zero to tell"}, "rates": {"about": "By transition-state theory, at kT/h over the highest in free energy of the top and the two sides, with no tunnelling, diffusion or count of equivalent paths. Where two fragments meet, a constant is per site, and is to be multiplied by both coverages. The adsorbate's atoms vibrate harmonically on a rigid slab, with imaginary modes and those under 50 cm⁻¹ raised to that, which understates the entropy of what is loosely bound. They leave out the layer's own vibrations and the entropy of its arrangements.", "°C": [200, 300, 400], "forward": {"rev-vdW-DF2_zero_point_change_to_the_top_eV": -0.2, "rev-vdW-DF2_prefactor_over_the_top_at_300_°C_per_s": "2.1e+12", "log10_rate_constant_per_s": {"rev-vdW-DF2": [7.6, 8.4, 9.1], "r²SCAN+rVV10": [6.8, 7.8, 8.5], "optB88-vdW": [6.5, 7.6, 8.3], "RPBE": [6.7, 7.7, 8.4], "range": [1.1, 0.8, 0.8], "range_without_RPBE": [1.1, 0.8, 0.8]}}, "backward": {"rev-vdW-DF2_zero_point_change_to_the_top_eV": -0.08, "rev-vdW-DF2_prefactor_over_the_top_at_300_°C_per_s": "2.3e+13", "log10_rate_constant_per_s": {"rev-vdW-DF2": [2.1, 4.1, 5.6], "r²SCAN+rVV10": [0.5, 2.8, 4.4], "optB88-vdW": [1.2, 3.4, 4.9], "RPBE": [3.4, 5.2, 6.5], "range": [2.9, 2.4, 2.1], "range_without_RPBE": [1.6, 1.3, 1.2]}}, "from_the_gas": {"about": "Of an ideal gas that is trapped at every collision, and then either leaves or takes this step, on 15 sites a nm². It assumes a free way to where the path begins, which may be a ready hole in the layer, so the real chance may be orders of magnitude lower.", "collisions_per_site_and_s_at_10_Pa": [19000.0, 17000.0, 16000.0], "log10_chance_per_collision_if_the_way_in_is_free": {"rev-vdW-DF2": [-2.8, -2.7, -2.6], "r²SCAN+rVV10": [-2.2, -2.2, -2.2], "optB88-vdW": [-3.7, -3.5, -3.3], "RPBE": [-8.4, -7.3, -6.5], "range": [6.2, 5.1, 4.3], "range_without_RPBE": [1.5, 1.3, 1.1]}}}, "in_rev-vdW-DF2": {"apart": {"H2O*": "O to 1 Ru", "H*": "H to 3 Ru", "OH*": "O to 2 Ru"}, "along_the_path": {"before": {"eV_against_the_top_on_the_structures_mesh": -0.64, "parting_O1–H3_Å": 0.99, "bonded": "O to 1 Ru"}, "top": {"eV_against_the_top_on_the_structures_mesh": 0.0, "parting_O1–H3_Å": 1.42, "bonded": "O to 1 Ru"}, "after": {"eV_against_the_top_on_the_structures_mesh": -0.91, "parting_O1–H3_Å": 3.38, "bonded": "O to 1 Ru; H to 3 Ru"}}, "at_the_top": {"bonds_to_the_slab_Å": {"O1–Ru(s)": [2.17]}, "own_bonds_Å": {"O1–H2": 0.98}, "bader_charge_e": -0.4, "bader_charges_e": {"O1": -1.02, "H2": 0.52, "H3": 0.1}, "work_function_eV": {"the_layer_alone": 3.68, "with_it": 3.71}, "wavenumbers_cm-1": "1180i 136 139 348 360 642 776 880 3572", "to_the_nearest_spectators_Å": ["O1–H(l) 2.53", "O1–H(l) 3.08"], "structure_Å": "O1 0.00 0.00 1.64; H2 -0.48 -0.80 1.94; H3 -1.00 0.59 0.82; Ru(s) 0.33 -0.25 -0.48; H(l) 1.62 1.92 1.36; H(l) 1.84 -2.45 1.38"}}, "notes": ["Some of the clean face's values are from a cell of another width."], "doubts": ["The barrier to getting through the layer from the gas has no estimate here, and may be what limits this step."], "run_times": ["a search for a fragment's layers with the learned potential PET-MAD (260 atoms): 7,534 s on 16 vCPUs (AMD EPYC).", "anneals by molecular dynamics, and relaxations with a learned potential, and not DFT (140 atoms): 61 s on one shared H100.", "relaxations with a learned potential, and not DFT (140 atoms): 1 s on one shared H100.", "rev-vdW-DF2 relaxation of a slab in our DFT code, 5 runs (140 atoms): 185 to 499 s each on 16 vCPUs (AMD EPYC).", "rev-vdW-DF2 single point on a slab in our DFT code, with a search for lower electronic states, 3 runs (140 to 143 atoms): 154 to 1,228 s each on 16 vCPUs (AMD EPYC, Intel Xeon).", "a search for a fragment's poses with the learned potential PET-MAD (103 atoms): 114 s on 16 vCPUs (AMD EPYC).", "a search for a step's saddles with the learned potential PET-MAD, 2 runs (103 to 143 atoms): 1,314 to 2,046 s each on 16 vCPUs (AMD EPYC).", "a search for a fragment's poses among spectators with the learned potential PET-MAD (143 atoms): 599 s on 16 vCPUs (Intel Xeon).", "rev-vdW-DF2 search for a saddle and its ends in our DFT code, with the learned potential PET-MAD choosing the steps (143 atoms): 3,530 s on 16 vCPUs (Intel Xeon).", "r²SCAN+rVV10 single point on a slab in our DFT code, with a search for lower electronic states, 2 runs (140 to 143 atoms): 609 to 619 s each on 16 vCPUs (AMD EPYC, Intel Xeon).", "optB88-vdW single point on a slab in our DFT code, with a search for lower electronic states, 2 runs (140 to 143 atoms): 165 to 254 s each on 16 vCPUs (AMD EPYC, Intel Xeon).", "RPBE single point on a slab in our DFT code, with a search for lower electronic states, 2 runs (140 to 143 atoms): 106 to 306 s each on 16 vCPUs (AMD EPYC, Intel Xeon).", "rev-vdW-DF2 force constants of an adsorbate by finite differences in our DFT code (143 atoms): 1,989 s on 16 vCPUs (Intel Xeon)."]}